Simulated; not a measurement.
{"material": "amorphous SiO₂/largely crystalline HfO₂ with an oxide layer of 75% Nb and 25% B", "family": "dipole layers between amorphous silica and largely crystalline hafnia", "design": {"dopant": "Nb", "codopant": "B", "share": 25}, "added_cations_1e14_per_cm2": {"B": 1.81, "Nb": 5.44}, "method": "Learned potentials made this structure. NEP89 quenched the two films, and PET-MAD relaxed them, and then, with every mass set to 25 u, melted the middle of the stack at 5000 K, held it at 3200 K for 4.5 ps, cooled it to 1400 K in 9 ps and then to 100 K, and relaxed it. r²SCAN at 500 eV (PAW, Γ point, dipole correction) then relaxed it for up to 12 steps, towards 0.12 eV/Å. Atoms tagged 0 stayed where the potentials put them, and those tagged 2 moved as one body. The undoped stacks' and crystalline oxides' values were calculated beforehand in the DFT code, with the same PAW files. A threshold shift is the vacuum step of a blank, which is the same stack with a layer of HfO₂, less this stack's.", "check_against_measurements": "This method missed its check: for six elements, differences between mean shifts were 0.32 V off, where 0.25 was allowed and predicting no change gives 0.44. That supports a large change's direction, and not its size. The other quantities are unchecked. No measured shift was compared for B. No measured shift was compared for Nb.", "limits": "There is no silicon channel, gate metal or fixed charge, and the layer was put at the interface by hand. The potentials have no explicit long-range electrostatics. PET-MAD's energies favour large dipoles more than r²SCAN's do, so it probably exaggerates differences between layers. The slab's free faces can set its gap. The melt's height is fixed by an assumed volume for each oxide, which the added thickness mostly repeats.", "note": "This is one small glass. Its step scatters from glass to glass by 0.6 to 1.2 V, depending on the layer, so only the mean of many is a prediction. A state's shares are as the DFT code divides it among the atoms, and another division would give other shares.", "zero_of_the_shifts": "The blank only adds HfO₂ to HfO₂, which should shift nothing, yet its vacuum step lies 0.26 ± 0.05 V from that of the stack with no layer, for an unknown cause. So the zero of these shifts is unsure by about that much, and those from the blank were mostly more negative than the measured ones. This layer's mean shift is negative from the blank and positive from the stack with no layer, so the calculation doesn't show which way it moves a threshold.", "threshold_shift_of_all_cells_V": {"mean": -0.247, "standard_error": 0.063, "cells": 122, "mean_from_the_stack_with_no_layer": 0.011}, "r2SCAN": {"vacuum_step_hafnia_less_silica_eV": -1.555, "slab_gap_eV": 3.801, "highest_filled_state_shares": {"O": 0.96, "Si": 0.0, "Hf": 0.04, "Nb": 0.0, "B": 0.0}, "lowest_empty_state_shares": {"O": 0.35, "Si": 0.0, "Hf": 0.11, "Nb": 0.54, "B": 0.01}, "threshold_shift_V": -0.34, "largest_force_left_eV_per_angstrom": 0.091, "dopants": {"B": {"effective_coordination_number": 2.98, "oxygen_bond_angstrom": 1.375, "share_of_its_oxygens_on_Si": 0.33, "share_of_its_oxygens_on_Hf": 0.67}, "Nb": {"effective_coordination_number": 4.51, "oxygen_bond_angstrom": 1.903, "share_of_its_oxygens_on_Si": 0.23, "share_of_its_oxygens_on_Hf": 0.69}}, "Si_O_Si_bridges": 44, "oxygens_on_one_Si": 8, "O_O_bonds": 0}, "structure_from_the_learned_potentials": {"cell_angstrom": [10.5, 10.5, 30.0], "elements": "O O O O Si Si O Si Si Si Si O O Si O O O O Si O O O Si O O O Si Si O Si Si Si Si O O O O Si O O O Si O Si O O O O Si O O O O O O Si Si O Si O O O O O Si O O O O Si O O Hf O O O O O O O O O O O O O O Hf O Hf O Hf O O Hf O O O O O Hf Hf O Hf O O O O O Hf O Hf Hf Hf O Hf O Hf O Hf O O O O O O Hf Hf Hf O Hf O O O Hf Hf Hf O O O O Hf Hf O O Nb O O O Nb B Nb O O O Nb B O O O O O O O O Nb Nb O O O", "tags": "11100110101111110100100100100100010101110111101110000011010011101010010111211112112221122211221212112121222222211222121212121112221211212112111211111111111111111111111111", "positions_angstrom": [[1.693, 3.526, 11.067], [3.545, 7.262, 14.983], [3.049, 3.954, 13.374], [1.158, 9.436, 7.565], [10.282, 9.322, 8.371], [8.341, 5.975, 14.619], [2.913, 9.517, 13.247], [3.871, 9.848, 6.879], [1.912, 3.095, 12.606], [7.702, 5.45, 6.831], [4.163, 0.065, 9.724], [4.994, 6.793, 11.61], [0.6, 5.819, 11.198], [0.08, 6.541, 12.541], [7.763, 9.339, 16.853], [9.524, 1.572, 12.21], [6.388, 6.367, 6.632], [0.589, 10.037, 12.226], [8.786, 3.986, 9.224], [4.925, 8.612, 6.709], [10.334, 4.425, 9.235], [4.45, 1.598, 9.201], [5.206, 7.167, 7.392], [8.229, 9.608, 11.262], [5.641, 7.363, 8.957], [8.546, 9.056, 5.791], [6.19, 5.89, 12.36], [4.771, 2.083, 7.688], [7.656, 3.997, 6.096], [1.122, 4.717, 10.126], [1.164, 9.407, 5.953], [3.706, 4.853, 8.288], [9.131, 0.048, 6.194], [4.823, 4.978, 9.486], [3.899, 6.18, 7.352], [8.431, 3.622, 10.753], [9.299, 10.493, 7.824], [8.206, 2.313, 11.672], [6.246, 0.122, 12.708], [7.07, 6.316, 13.634], [9.624, 7.906, 7.911], [9.829, 9.288, 11.416], [5.504, 4.486, 12.722], [6.833, 10.445, 11.195], [5.595, 9.956, 10.259], [0.422, 7.996, 5.545], [2.997, 10.356, 10.807], [6.98, 5.801, 10.908], [5.592, 6.266, 10.135], [3.931, 3.467, 7.456], [6.352, 2.299, 7.555], [4.395, 0.877, 6.644], [0.125, 0.099, 5.488], [2.744, 9.601, 5.695], [1.468, 6.978, 13.241], [2.182, 10.494, 12.174], [9.46, 7.758, 6.275], [9.737, 7.833, 12.088], [7.792, 2.586, 6.902], [8.871, 6.288, 6.055], [7.366, 2.52, 13.068], [7.291, 1.405, 10.678], [9.626, 5.777, 13.636], [8.246, 1.367, 5.912], [6.335, 1.417, 13.684], [8.867, 2.793, 8.113], [2.325, 1.54, 12.541], [2.251, 5.004, 8.986], [7.91, 5.144, 8.436], [4.584, 3.741, 13.793], [3.472, 9.816, 8.467], [10.476, 9.345, 9.941], [2.254, 0.474, 16.726], [8.368, 7.252, 15.648], [1.368, 9.605, 24.509], [0.247, 9.25, 20.136], [10.469, 10.461, 17.035], [5.653, 5.259, 20.128], [0.655, 4.99, 16.984], [6.61, 6.107, 24.512], [2.835, 9.57, 20.923], [9.532, 4.577, 19.264], [1.682, 7.854, 22.693], [9.425, 9.61, 24.46], [9.422, 6.114, 24.467], [6.159, 0.765, 18.191], [1.28, 0.597, 14.809], [5.463, 0.857, 24.081], [4.212, 4.364, 22.499], [8.055, 6.11, 22.99], [5.485, 9.896, 20.536], [10.034, 0.564, 20.451], [4.212, 0.857, 22.494], [6.938, 4.359, 22.696], [5.343, 7.906, 20.527], [6.937, 0.858, 22.696], [5.368, 6.253, 16.712], [4.168, 6.117, 24.458], [7.936, 2.604, 20.788], [3.264, 5.384, 16.603], [5.466, 4.358, 24.084], [3.793, 0.852, 20.288], [6.936, 7.859, 22.699], [3.851, 4.337, 20.304], [1.686, 0.857, 22.692], [9.465, 0.858, 22.506], [9.424, 2.608, 24.461], [6.611, 9.609, 24.512], [1.683, 4.361, 22.687], [2.8, 9.606, 22.976], [4.169, 9.61, 24.449], [9.775, 1.896, 17.649], [7.078, 7.408, 17.343], [0.22, 0.856, 24.087], [9.464, 4.361, 22.507], [5.462, 7.858, 24.085], [6.967, 7.861, 19.331], [0.22, 4.357, 24.088], [8.236, 9.745, 20.904], [0.218, 7.856, 24.091], [0.384, 1.879, 19.344], [1.367, 6.103, 24.51], [0.311, 6.73, 20.362], [1.367, 2.61, 24.504], [2.918, 0.46, 18.576], [2.9, 2.581, 20.894], [6.894, 0.888, 20.085], [2.803, 6.108, 22.979], [8.052, 9.609, 22.988], [4.17, 2.609, 24.448], [7.56, 4.481, 19.91], [6.611, 2.608, 24.508], [4.908, 2.167, 13.788], [4.187, 0.672, 16.14], [8.055, 2.608, 22.987], [9.054, 7.896, 20.277], [2.802, 2.61, 22.974], [5.372, 2.148, 20.26], [1.426, 2.374, 16.978], [9.465, 7.855, 22.506], [9.287, 7.291, 18.292], [1.991, 7.875, 20.128], [3.561, 7.505, 17.121], [4.212, 7.857, 22.496], [1.821, 4.638, 19.243], [5.858, 0.015, 16.591], [7.442, 5.333, 17.862], [4.034, 7.858, 19.122], [3.924, 3.57, 18.38], [0.117, 5.859, 18.559], [4.596, 5.28, 16.16], [2.278, 3.95, 17.586], [8.118, 6.146, 20.895], [9.199, 10.178, 14.429], [5.35, 8.67, 16.906], [10.324, 1.491, 14.082], [7.902, 4.375, 16.957], [1.771, 7.248, 18.23], [3.055, 6.211, 20.889], [8.15, 3.172, 17.557], [9.541, 2.117, 15.567], [0.622, 3.176, 13.569], [0.393, 8.127, 15.329], [8.097, 4.69, 15.617], [2.52, 9.03, 16.338], [2.157, 8.256, 14.43], [9.483, 9.212, 15.908], [4.95, 4.333, 15.272], [8.668, 0.762, 18.956], [6.753, 0.903, 15.16]]}, "structure_after_r2SCAN": {"cell_angstrom": [10.5, 10.5, 30.0], "elements": "O O O O Si Si O Si Si Si Si O O Si O O O O Si O O O Si O O O Si Si O Si Si Si Si O O O O Si O O O Si O Si O O O O Si O O O O O O Si Si O Si O O O O O Si O O O O Si O O Hf O O O O O O O O O O O O O O Hf O Hf O Hf O O Hf O O O O O Hf Hf O Hf O O O O O Hf O Hf Hf Hf O Hf O Hf O Hf O O O O O O Hf Hf Hf O Hf O O O Hf Hf Hf O O O O Hf Hf O O Nb O O O Nb B Nb O O O Nb B O O O O O O O O Nb Nb O O O", "tags": "11100110101111110100100100100100010101110111101110000011010011101010010111211112112221122211221212112121222222211222121212121112221211212112111211111111111111111111111111", "positions_angstrom": [[1.706, 3.564, 11.048], [3.434, 7.398, 15.009], [3.022, 4.04, 13.356], [1.158, 9.436, 7.565], [10.282, 9.322, 8.371], [8.252, 6.159, 14.609], [2.868, 9.62, 13.267], [3.871, 9.848, 6.879], [1.893, 3.169, 12.596], [7.702, 5.45, 6.831], [4.138, 0.077, 9.728], [4.928, 6.834, 11.581], [0.558, 5.824, 11.218], [0.024, 6.589, 12.536], [7.631, 9.521, 16.818], [9.511, 1.641, 12.153], [6.388, 6.367, 6.632], [0.554, 10.084, 12.22], [8.786, 3.986, 9.224], [4.925, 8.612, 6.709], [10.332, 4.42, 9.243], [4.45, 1.598, 9.201], [5.206, 7.167, 7.392], [8.197, 9.678, 11.293], [5.641, 7.363, 8.957], [8.546, 9.056, 5.791], [6.144, 6.009, 12.37], [4.771, 2.083, 7.688], [7.656, 3.997, 6.096], [1.114, 4.747, 10.125], [1.164, 9.407, 5.953], [3.706, 4.853, 8.288], [9.131, 0.048, 6.194], [4.82, 4.977, 9.489], [3.899, 6.18, 7.352], [8.386, 3.669, 10.742], [9.299, 10.493, 7.824], [8.17, 2.356, 11.645], [6.196, 0.215, 12.717], [7.008, 6.546, 13.609], [9.624, 7.906, 7.911], [9.795, 9.34, 11.408], [5.516, 4.612, 12.831], [6.79, 10.492, 11.211], [5.558, 9.966, 10.29], [0.422, 7.996, 5.545], [2.953, 10.418, 10.799], [6.947, 5.852, 10.936], [5.565, 6.277, 10.136], [3.931, 3.467, 7.456], [6.352, 2.299, 7.555], [4.395, 0.877, 6.644], [0.125, 0.099, 5.488], [2.744, 9.601, 5.695], [1.398, 7.059, 13.244], [2.139, 10.564, 12.169], [9.46, 7.758, 6.275], [9.697, 7.876, 12.048], [7.792, 2.586, 6.902], [8.871, 6.288, 6.055], [7.365, 2.58, 13.055], [7.238, 1.449, 10.673], [9.539, 5.885, 13.647], [8.246, 1.367, 5.912], [6.297, 1.521, 13.677], [8.867, 2.793, 8.113], [2.277, 1.609, 12.549], [2.251, 5.004, 8.986], [7.91, 5.144, 8.436], [4.54, 3.864, 13.844], [3.472, 9.816, 8.467], [10.449, 9.376, 9.941], [2.155, 0.66, 16.686], [8.275, 7.428, 15.647], [1.175, 9.912, 24.496], [0.067, 9.545, 20.118], [10.329, 10.633, 17.009], [5.475, 5.476, 20.069], [0.478, 5.208, 16.998], [6.418, 6.413, 24.498], [2.657, 9.87, 20.913], [9.381, 4.858, 19.301], [1.49, 8.161, 22.679], [9.233, 9.916, 24.446], [9.229, 6.421, 24.453], [6.017, 1.01, 18.15], [1.178, 0.76, 14.782], [5.27, 1.164, 24.067], [4.02, 4.671, 22.486], [7.862, 6.417, 22.976], [5.312, 10.19, 20.518], [9.862, 0.865, 20.438], [4.02, 1.164, 22.481], [6.746, 4.666, 22.683], [5.164, 8.222, 20.518], [6.745, 1.165, 22.682], [5.239, 6.42, 16.732], [3.976, 6.424, 24.444], [7.771, 2.882, 20.772], [3.13, 5.564, 16.658], [5.274, 4.665, 24.07], [3.616, 1.146, 20.265], [6.744, 8.166, 22.685], [3.653, 4.623, 20.29], [1.493, 1.164, 22.679], [9.272, 1.165, 22.492], [9.232, 2.915, 24.447], [6.419, 9.916, 24.498], [1.49, 4.668, 22.673], [2.608, 9.913, 22.962], [3.977, 9.916, 24.436], [9.648, 2.087, 17.587], [6.942, 7.612, 17.337], [0.027, 1.163, 24.074], [9.271, 4.668, 22.494], [5.27, 8.165, 24.071], [6.777, 8.125, 19.312], [0.028, 4.664, 24.074], [8.057, 10.041, 20.888], [0.025, 8.162, 24.077], [0.227, 2.151, 19.304], [1.174, 6.41, 24.497], [0.138, 7.03, 20.353], [1.175, 2.917, 24.49], [2.768, 0.685, 18.549], [2.722, 2.868, 20.887], [6.731, 1.164, 20.043], [2.61, 6.415, 22.965], [7.86, 9.915, 22.975], [3.977, 2.916, 24.435], [7.415, 4.764, 19.912], [6.419, 2.915, 24.494], [4.889, 2.297, 13.799], [4.074, 0.845, 16.096], [7.862, 2.915, 22.973], [8.882, 8.186, 20.253], [2.609, 2.917, 22.96], [5.208, 2.404, 20.218], [1.288, 2.561, 16.931], [9.272, 8.162, 22.492], [9.123, 7.555, 18.279], [1.811, 8.18, 20.105], [3.427, 7.7, 17.135], [4.019, 8.164, 22.483], [1.653, 4.908, 19.25], [5.74, 0.191, 16.579], [7.333, 5.548, 17.847], [3.862, 8.169, 19.114], [3.708, 3.743, 18.401], [-0.035, 6.116, 18.567], [4.457, 5.44, 16.206], [2.083, 4.154, 17.6], [7.927, 6.447, 20.886], [9.108, 10.331, 14.392], [5.217, 8.853, 16.891], [10.23, 1.644, 14.052], [7.789, 4.588, 16.941], [1.617, 7.482, 18.225], [2.882, 6.516, 20.872], [8.063, 3.392, 17.534], [9.412, 2.301, 15.504], [0.58, 3.301, 13.52], [0.288, 8.29, 15.315], [7.953, 4.883, 15.596], [2.408, 9.209, 16.324], [2.05, 8.368, 14.42], [9.369, 9.377, 15.884], [4.794, 4.459, 15.343], [8.524, 1.015, 18.925], [6.69, 1.022, 15.16]]}, "run_times": ["melt and quench of 2 cells with the learned potential PET-MAD, 64 runs (170 atoms): 2,084 to 5,626 s each on 4 vCPUs (AMD EPYC, Intel Xeon).", "r²SCAN relaxation, 126 runs (170 atoms): 123 to 1,141 s each on 16 vCPUs (AMD EPYC, Intel Xeon).", "HSE06 single point, 4 runs (170 atoms): 560 to 1,243 s each on 16 vCPUs (Intel Xeon)."]}